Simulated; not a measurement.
{"formula": "AgHg2BS4", "space_group": "Pmn2_1", "property": "surface energy and band edges", "of": {"face": "(1 1 0)", "termination": "Ag, with S at 0.34 Å beneath it as cut"}, "method": {"name": "r²SCAN on a slab, with HSE06 for the band edges that are marked so", "program": "dft", "known_error": "In our tests on ten faces, ionisation energies were on average 0.4 eV off in HSE06 and 0.8 in r²SCAN, and up to 1.1 and 1.7 too low (MgO), and seven faces' affinities 0.3 and 0.4 eV off on average, and up to 0.9 and 1.2; the surface energy is untested."}, "notes": ["The cut breaks 6.1 Hg–S (2.54 to 2.63 Å) and 3.0 Ag–S (2.60 Å) bonds per nm², for the two new faces together.", "The slab is bare and stoichiometric. A learned potential (PET-OMat) chose its cut and starting positions, from which r²SCAN relaxed it, with its middle held. A reconstruction may have been missed.", "The values leave out spin–orbit coupling.", "The remaining notes are on the crystal's structure and ground state.", "r²SCAN puts Cu's and Ag's filled d levels too high, so such a compound's gap is typically 0.6 to 1.1 eV too narrow, and can close."], "structure": {"cell": {"a": 7.796, "b": 6.621, "c": 6.456}, "sites": [["Ag", "2a", 0, 0.148, 0], ["Hg", "4b", 0.2432, 0.2992, 0.4694], ["B", "2a", 0, 0.8108, 0.4944], ["S", "2a", 0, 0.0816, 0.6084], ["S", "2a", 0, 0.8099, 0.1947], ["S", "4b", 0.2088, 0.6784, 0.5848]], "relaxed_in": "r²SCAN", "starting_structure": "a calculated one from the Alexandria database", "slab": {"atoms": 64, "thickness_A": 20.2, "surface_cell": {"a": 6.46, "b": 10.23, "gamma": 90.0}}}, "values": {"surface_energy_J_per_m2": 0.21, "ionisation_energy_eV": 5.56, "electron_affinity_eV": 4.57, "ionisation_energy_hse06_eV": 5.95, "electron_affinity_hse06_eV": 4.31, "gap_at_face_eV": 0.99, "tensile_surface_stress_averaged_over_directions_N_per_m": -0.2, "outer_atoms_move_out_from_slab_middle_A": {"Ag": -0.58}}, "ground_state": {"method": "r²SCAN", "program": "dft", "energy_above_hull_meV_per_atom": 29, "magnetic_order": "none"}, "notes_on_the_results": {"notes": ["Another cut of this face gives 0.19 J/m²."]}, "run_times": {"this_property": ["The learned potential PET-OMat, first guess at the structure, which DFT may not use (16 atoms): 12 s on 4 vCPUs (Intel Xeon).", "The learned potential PET-OMat, screening and relaxations of candidate slabs, 3 runs (at most 128 atoms): from 1.9 min (1 face) to 8.4 min (13 faces) on 16 vCPUs, summing to 13 min.", "r²SCAN relaxation in a fixed cell (48 atoms, 12 k-points, cell with vacuum, 14 steps): 9.3 min on 4 vCPUs (Intel Xeon Platinum 8259CL).", "r²SCAN relaxation in a fixed cell, 2 runs (cell with vacuum): 33 s (32 atoms, 16 k-points, 5 steps) and 61 s (48 atoms, 12 k-points, 8 steps) on 16 vCPUs (AMD EPYC).", "r²SCAN single point, 5 runs: from 19 s (16 atoms, 5×5×5 k-mesh) to 1.9 min (48 atoms, 15 k-points, cell with vacuum) on 4 vCPUs, summing to 4.6 min.", "r²SCAN single point (32 atoms, 25 k-points, cell with vacuum): 28 s on 16 vCPUs (AMD EPYC).", "r²SCAN relaxation in a fixed cell, 7 runs (cell with vacuum): from 32 s (32 atoms, 12 k-points, 7 steps) to 2.0 min (64 atoms, 12 k-points, 10 steps) on 16 vCPUs (AMD EPYC), summing to 7.2 min.", "r²SCAN single point, 15 runs: from 14 s (32 atoms, 9 k-points, cell with vacuum) to 6.1 min (96 atoms, 45 k-points, cell with vacuum) on 16 vCPUs (AMD EPYC), summing to 16 min.", "r²SCAN single point, 2 runs (32 atoms, 9 k-points, cell with vacuum): 34 to 40 s each on 4 vCPUs (AMD EPYC).", "r²SCAN single point with band energies, 5 runs (cell with vacuum): from 64 s (48 atoms, 20 k-points, bands at 16 k-points) to 88 s (64 atoms, 15 k-points, bands at 14 k-points) on 16 vCPUs (AMD EPYC), summing to 6.1 min.", "r²SCAN single point with band energies, 2 runs (16 atoms, bands at 1 k-point): 19 s (54 k-points) and 23 s (64 k-points) on 4 vCPUs (AMD EPYC).", "HSE06 single point with band energies (16 atoms, 54 k-points, bands at 2 k-points): 46 s on 16 vCPUs (AMD EPYC).", "HSE06 single point, 5 runs (cell with vacuum): from 48 s (32 atoms, 9 k-points) to 2.5 min (48 atoms, 6 k-points) on 16 vCPUs (AMD EPYC), summing to 7.8 min.", "Together these used 15 vCPU-hours.", "These runs were for 6 cuts of its faces together."]}}